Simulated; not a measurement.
{"material": "amorphous SiO₂/largely crystalline HfO₂ with an oxide layer of 50% Rb and 50% Zr", "family": "dipole layers between amorphous silica and largely crystalline hafnia", "design": {"dopant": "Rb", "codopant": "Zr", "share": 50}, "added_cations_1e14_per_cm2": {"Rb": 3.63, "Zr": 3.63}, "method": "Learned potentials made this structure. NEP89 quenched the two films, and PET-MAD relaxed them, and then, with every mass set to 25 u, melted the middle of the stack at 5000 K, held it at 3200 K for 4.5 ps, cooled it to 1400 K in 9 ps and then to 100 K, and relaxed it. r²SCAN at 500 eV (PAW, Γ point, dipole correction) then relaxed it for up to 12 steps, towards 0.12 eV/Å. Atoms tagged 0 stayed where the potentials put them, and those tagged 2 moved as one body. The undoped stacks' and crystalline oxides' values were calculated beforehand in the DFT code, with the same PAW files. A threshold shift is the vacuum step of a blank, which is the same stack with a layer of HfO₂, less this stack's.", "check_against_measurements": "This method missed its check: for six elements, differences between mean shifts were 0.32 V off, where 0.25 was allowed and predicting no change gives 0.44. That supports a large change's direction, and not its size. The other quantities are unchecked. No measured shift was compared for Rb. No measured shift was compared for Zr.", "limits": "There is no silicon channel, gate metal or fixed charge, and the layer was put at the interface by hand. The potentials have no explicit long-range electrostatics. PET-MAD's energies favour large dipoles more than r²SCAN's do, so it probably exaggerates differences between layers. The slab's free faces can set its gap. The melt's height is fixed by an assumed volume for each oxide, which the added thickness mostly repeats.", "note": "This is one small glass. Its step scatters from glass to glass by 0.6 to 1.2 V, depending on the layer, so only the mean of many is a prediction. A state's shares are as the DFT code divides it among the atoms, and another division would give other shares.", "zero_of_the_shifts": "The blank only adds HfO₂ to HfO₂, which should shift nothing, yet its vacuum step lies 0.26 ± 0.05 V from that of the stack with no layer, for an unknown cause. So the zero of these shifts is unsure by about that much, and those from the blank were mostly more negative than the measured ones.", "threshold_shift_of_all_cells_V": {"mean": -1.13, "standard_error": 0.084, "cells": 127, "mean_from_the_stack_with_no_layer": -0.869}, "r2SCAN": {"vacuum_step_hafnia_less_silica_eV": -0.411, "slab_gap_eV": 4.084, "highest_filled_state_shares": {"O": 0.95, "Si": 0.0, "Hf": 0.04, "Rb": 0.0, "Zr": 0.01}, "lowest_empty_state_shares": {"O": 0.39, "Si": 0.0, "Hf": 0.6, "Rb": 0.0, "Zr": 0.0}, "threshold_shift_V": -0.596, "largest_force_left_eV_per_angstrom": 0.371, "dopants": {"Rb": {"effective_coordination_number": 6.87, "oxygen_bond_angstrom": 3.041, "share_of_its_oxygens_on_Si": 0.54, "share_of_its_oxygens_on_Hf": 0.58}, "Zr": {"effective_coordination_number": 5.14, "oxygen_bond_angstrom": 2.085, "share_of_its_oxygens_on_Si": 0.22, "share_of_its_oxygens_on_Hf": 0.67}}, "Si_O_Si_bridges": 44, "oxygens_on_one_Si": 8, "O_O_bonds": 0}, "structure_from_the_learned_potentials": {"cell_angstrom": [10.5, 10.5, 29.0], "elements": "O Si O Si O O O O O O Si O Si O O O O Si O Si O O O Si O O Si O O O O Si Si Si O O Si O Si O O O O O O O Si Si Si O Si O Si Si O Si O O O O Si O Si Si O O O O O O Si O O Hf O O Hf Hf Hf Hf O Hf O O Hf O Hf Hf Hf Hf O Hf O O O Hf O O Hf Hf O O O O O O O O O O O Hf Hf O O O O O Hf O Hf Hf O Hf Hf O O O Hf O O O O O O O Hf O O O O O O O O Rb O Zr O Rb O O O Rb O O Zr Zr O Zr Rb O", "tags": "011100111010010010100100011001100000111000110001110100000111101111111011211212222112122221111221122112222122121211212221211211122221121111121211111111111111111111", "positions_angstrom": [[3.092, 1.121, 7.432], [9.707, 8.614, 11.538], [5.513, 5.87, 9.374], [3.918, 0.404, 14.84], [2.183, 6.984, 5.641], [3.866, 6.94, 7.681], [1.904, 2.327, 9.342], [9.915, 7.909, 10.074], [1.609, 1.206, 11.662], [9.058, 6.115, 8.35], [1.831, 10.168, 11.131], [5.565, 9.463, 7.274], [1.804, 0.98, 8.397], [0.004, 5.442, 10.225], [3.583, 2.873, 5.618], [0.832, 9.074, 6.279], [7.611, 1.143, 9.769], [8.568, 6.41, 6.84], [1.793, 10.236, 9.483], [7.041, 9.083, 7.835], [3.903, 4.361, 7.915], [9.092, 7.686, 12.767], [1.005, 6.893, 7.952], [4.42, 4.039, 6.401], [9.868, 6.897, 5.95], [2.614, 6.016, 12.699], [4.5, 0.452, 11.821], [9.535, 0.22, 5.271], [8.294, 2.97, 7.9], [2.648, 3.938, 14.709], [3.367, 9.763, 11.583], [8.001, 0.454, 5.804], [0.483, 0.132, 6.006], [3.167, 1.306, 5.827], [6.786, 10.088, 5.066], [8.024, 4.979, 6.217], [3.328, 5.167, 11.571], [7.7, 5.369, 11.112], [9.306, 4.706, 11.088], [7.524, 7.674, 7.081], [7.779, 2.079, 5.625], [0.487, 0.898, 7.453], [7.051, 9.055, 9.44], [1.23, 8.739, 16.703], [7.997, 10.326, 7.333], [5.934, 3.531, 6.607], [3.774, 6.914, 6.037], [7.869, 2.697, 9.454], [2.512, 2.3, 10.847], [0.723, 9.202, 11.797], [7.532, 3.424, 6.549], [5.002, 4.942, 11.675], [3.947, 5.738, 8.788], [5.308, 9.598, 5.677], [4.627, 8.132, 5.325], [0.841, 7.464, 6.428], [4.285, 0.281, 5.259], [4.55, 0.878, 13.369], [6.486, 3.47, 9.864], [8.612, 9.814, 11.378], [7.318, 10.253, 10.512], [4.343, 5.45, 5.573], [10.353, 6.637, 9.148], [6.211, 4.938, 10.505], [9.053, 3.247, 10.405], [2.518, 3.722, 11.608], [4.045, 1.698, 10.871], [3.007, 5.778, 10.075], [4.982, 9.886, 15.484], [1.712, 0.873, 5.194], [9.079, 8.083, 14.431], [5.971, 10.374, 11.425], [3.797, 3.173, 21.927], [4.535, 8.416, 16.89], [5.001, 0.976, 19.851], [8.998, 8.42, 23.882], [1.398, 8.133, 18.535], [10.294, 3.168, 23.51], [2.383, 8.421, 22.409], [5.046, 3.169, 23.512], [6.518, 10.169, 22.12], [7.798, 8.238, 17.012], [2.543, 8.345, 20.329], [9.047, 6.668, 21.924], [9.681, 10.18, 19.742], [8.997, 1.422, 23.882], [10.294, 6.668, 23.51], [10.296, 10.168, 23.511], [7.631, 1.419, 22.406], [9.426, 6.388, 19.802], [1.38, 3.921, 17.377], [4.769, 3.02, 19.888], [3.214, 7.092, 18.102], [9.046, 10.168, 21.925], [3.748, 8.422, 23.885], [6.642, 5.104, 18.005], [2.442, 1.666, 20.327], [3.748, 4.926, 23.886], [2.382, 4.922, 22.41], [3.526, 3.563, 16.419], [7.818, 8.701, 20.332], [0.938, 4.919, 23.932], [3.748, 1.422, 23.884], [8.998, 4.921, 23.883], [1.269, 6.671, 22.121], [0.979, 6.273, 15.104], [9.048, 3.169, 21.924], [6.191, 8.418, 23.93], [10.247, 1.944, 19.268], [6.52, 3.168, 22.121], [10.265, 3.933, 15.109], [5.046, 10.168, 23.511], [3.156, 10.315, 19.769], [3.852, 1.722, 15.813], [6.19, 1.419, 23.933], [10.3, 4.502, 19.831], [1.269, 3.169, 22.123], [1.269, 10.171, 22.122], [7.632, 4.919, 22.406], [7.886, 1.13, 20.2], [2.381, 1.42, 22.41], [4.007, 6.731, 19.871], [1.132, 10.166, 19.117], [7.631, 8.42, 22.407], [6.409, 9.924, 19.675], [8.562, 4.143, 17.625], [6.342, 9.506, 17.727], [3.797, 10.17, 21.926], [5.045, 6.668, 23.51], [6.518, 6.669, 22.119], [3.798, 6.672, 21.926], [2.588, 4.913, 20.293], [8.944, 9.674, 17.974], [0.94, 8.419, 23.934], [5.407, 4.279, 16.582], [3.503, 3.055, 18.432], [8.627, 3.134, 19.619], [0.307, 6.465, 18.183], [7.85, 4.981, 20.29], [0.94, 1.418, 23.934], [5.224, 5.192, 19.476], [6.19, 4.918, 23.932], [5.048, 8.49, 19.917], [7.765, 8.866, 15.012], [3.472, 9.778, 17.95], [5.431, 7.96, 13.285], [10.372, 9.002, 14.473], [1.759, 8.286, 14.941], [6.062, 7.001, 17.007], [7.57, 4.7, 14.135], [8.965, 6.826, 15.553], [10.333, 8.207, 19.977], [8.148, 6.671, 18.282], [6.757, 1.445, 16.447], [2.5, 10.198, 14.566], [6.561, 3.115, 18.939], [1.133, 4.798, 13.819], [10.246, 5.14, 16.646], [9.897, 4.624, 12.555], [1.448, 3.372, 19.358], [0.504, 0.939, 16.334], [3.61, 7.629, 15.342]]}, "structure_after_r2SCAN": {"cell_angstrom": [10.5, 10.5, 29.0], "elements": "O Si O Si O O O O O O Si O Si O O O O Si O Si O O O Si O O Si O O O O Si Si Si O O Si O Si O O O O O O O Si Si Si O Si O Si Si O Si O O O O Si O Si Si O O O O O O Si O O Hf O O Hf Hf Hf Hf O Hf O O Hf O Hf Hf Hf Hf O Hf O O O Hf O O Hf Hf O O O O O O O O O O O Hf Hf O O O O O Hf O Hf Hf O Hf Hf O O O Hf O O O O O O O Hf O O O O O O O O Rb O Zr O Rb O O O Rb O O Zr Zr O Zr Rb O", "tags": "011100111010010010100100011001100000111000110001110100000111101111111011211212222112122221111221122112222122121211212221211211122221121111121211111111111111111111", "positions_angstrom": [[3.092, 1.121, 7.432], [9.763, 8.64, 11.378], [5.532, 5.845, 9.359], [4.248, -0.266, 14.713], [2.183, 6.984, 5.641], [3.866, 6.94, 7.681], [1.957, 2.305, 9.365], [9.924, 8.04, 9.874], [1.711, 1.147, 11.665], [9.058, 6.115, 8.35], [1.904, 10.122, 11.065], [5.565, 9.463, 7.274], [1.804, 0.98, 8.397], [-0.006, 5.561, 10.284], [3.583, 2.873, 5.618], [0.832, 9.074, 6.279], [7.685, 1.16, 9.728], [8.568, 6.41, 6.84], [1.814, 10.218, 9.426], [7.041, 9.083, 7.835], [3.903, 4.361, 7.915], [9.116, 7.62, 12.475], [1.005, 6.893, 7.952], [4.42, 4.039, 6.401], [9.868, 6.897, 5.95], [2.681, 5.925, 12.784], [4.579, 0.329, 11.763], [9.535, 0.22, 5.271], [8.294, 2.97, 7.9], [3.035, 3.378, 14.477], [3.443, 9.693, 11.412], [8.001, 0.454, 5.804], [0.483, 0.132, 6.006], [3.167, 1.306, 5.827], [6.786, 10.088, 5.066], [8.024, 4.979, 6.217], [3.377, 5.142, 11.598], [7.728, 5.351, 11.135], [9.356, 4.719, 11.13], [7.524, 7.674, 7.081], [7.779, 2.079, 5.625], [0.487, 0.898, 7.453], [7.13, 9.035, 9.422], [1.74, 7.94, 16.39], [7.997, 10.326, 7.333], [5.934, 3.531, 6.607], [3.774, 6.914, 6.037], [7.913, 2.721, 9.456], [2.602, 2.252, 10.858], [0.756, 9.203, 11.673], [7.532, 3.424, 6.549], [5.035, 4.917, 11.66], [3.947, 5.738, 8.788], [5.308, 9.598, 5.677], [4.627, 8.132, 5.325], [0.841, 7.464, 6.428], [4.285, 0.281, 5.259], [4.742, 0.539, 13.336], [6.519, 3.462, 9.867], [8.699, 9.876, 11.326], [7.406, 10.267, 10.452], [4.343, 5.45, 5.573], [10.345, 6.671, 9.127], [6.244, 4.927, 10.506], [9.111, 3.292, 10.366], [2.563, 3.689, 11.598], [4.134, 1.674, 10.935], [3.038, 5.77, 10.105], [5.452, 9.314, 15.254], [1.712, 0.873, 5.194], [9.504, 7.638, 14.124], [6.051, 10.335, 11.311], [4.433, 2.401, 21.642], [5.16, 7.689, 16.63], [5.627, 0.184, 19.519], [9.634, 7.648, 23.597], [2.059, 7.43, 18.215], [10.93, 2.396, 23.225], [3.019, 7.649, 22.124], [5.682, 2.397, 23.227], [7.154, 9.397, 21.835], [8.447, 7.507, 16.739], [3.186, 7.573, 20.052], [9.683, 5.896, 21.639], [10.373, 9.472, 19.504], [9.633, 0.65, 23.597], [10.93, 5.896, 23.225], [10.932, 9.396, 23.226], [8.267, 0.647, 22.121], [10.045, 5.704, 19.52], [1.917, 3.089, 17.141], [5.322, 2.236, 19.627], [3.875, 6.342, 17.808], [9.682, 9.396, 21.64], [4.384, 7.65, 23.6], [7.199, 4.29, 17.763], [3.117, 0.903, 20.058], [4.384, 4.153, 23.601], [3.018, 4.15, 22.125], [3.929, 2.872, 16.171], [8.407, 7.816, 20.029], [1.574, 4.147, 23.647], [4.384, 0.65, 23.6], [9.634, 4.148, 23.598], [1.905, 5.899, 21.836], [1.331, 5.479, 15.22], [9.684, 2.397, 21.639], [6.827, 7.646, 23.645], [10.853, 1.156, 19.102], [7.156, 2.396, 21.836], [10.594, 3.202, 14.989], [5.682, 9.396, 23.226], [3.828, 9.537, 19.49], [3.979, 0.977, 15.728], [6.826, 0.646, 23.648], [10.836, 3.745, 19.36], [1.905, 2.397, 21.838], [1.905, 9.399, 21.837], [8.268, 4.147, 22.122], [8.482, 0.34, 19.922], [3.017, 0.648, 22.125], [4.676, 6.042, 19.587], [1.788, 9.447, 18.848], [8.267, 7.647, 22.122], [7.111, 9.186, 19.351], [9.033, 3.174, 17.369], [6.944, 8.773, 17.414], [4.433, 9.398, 21.641], [5.681, 5.896, 23.225], [7.154, 5.896, 21.834], [4.434, 5.9, 21.641], [3.151, 4.106, 20.036], [9.523, 8.929, 17.802], [1.576, 7.647, 23.649], [5.89, 3.521, 16.372], [4.047, 2.347, 18.185], [9.185, 2.357, 19.328], [1.054, 5.708, 18.028], [8.45, 4.255, 19.972], [1.576, 0.646, 23.649], [5.8, 4.421, 19.244], [6.826, 4.146, 23.647], [5.666, 7.796, 19.604], [8.54, 8.68, 14.972], [4.008, 8.954, 17.662], [6.125, 7.754, 13.025], [11.03, 8.05, 14.01], [2.355, 7.368, 14.633], [6.71, 6.267, 16.872], [7.741, 4.118, 14.148], [9.14, 6.327, 15.034], [10.979, 7.494, 19.705], [9.013, 5.721, 17.755], [7.392, 0.681, 16.079], [2.978, 9.35, 14.299], [7.108, 2.333, 18.72], [1.315, 4.157, 13.791], [10.794, 4.275, 16.733], [10.012, 4.496, 12.553], [2.067, 2.568, 19.157], [0.935, 0.058, 15.965], [4.285, 6.904, 15.059]]}, "run_times": ["melt and quench of 2 cells with the learned potential PET-MAD, 64 runs (162 atoms): 2,123 to 4,220 s each on 4 vCPUs (AMD EPYC, Intel Xeon).", "r²SCAN relaxation, 127 runs (162 atoms): 100 to 1,238 s each on 16 vCPUs (AMD EPYC, Intel Xeon).", "HSE06 single point, 4 runs (162 atoms): 411 to 592 s each on 16 vCPUs (AMD EPYC)."]}